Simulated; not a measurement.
{"material": "amorphous Si₆₇B₂₁Zr₁₂ oxynitride with 9% N", "family": "silicate glasses and oxynitrides", "design": {"base": "Si", "second": "B", "second_percent": 21, "third": "Zr", "third_percent": 12, "fourth": null, "fourth_percent": 0, "nitrogen": 9}, "nominal_atomic_percent": {"B": 7.46, "N": 5.8, "O": 58.65, "Si": 23.81, "Zr": 4.27}, "method": "One cell of this glass, which learned potentials quenched from the melt and DFT then relaxed. One cell's values scatter about the glass's. Springs kept the hot anions from pairing. So fast a quench leaves more disorder than a real glass has, and the composition may really crystallise or unmix. VASP then calculated the cells in r²SCAN+rVV10 at one k-point, without spin. A cell counts as relaxed if no force is over 0.15 eV/Å. A learned potential proposes how the ions follow a strain or a field, and directions in which it slides are pinned. That can leave one cell's modulus a fifth too high. The moduli are Voigt's averages, an upper bound. Neighbours are counted within 1.32 times the cation's usual distance to its three nearest anions, and their means are over the cations. The mean bond length averages each kind of bond's median. The formation energy is from the elements' crystals and molecules, whose runs had their own cutoff and k-meshes, with no correction. The electrons' responses are plain r²SCAN's. The spectrum is of independent electrons on a finer mesh, with the empty bands raised by HSE06's shift. Tauc's line is fitted where α is 30,000 to 200,000 per cm, and no gap is given where it ends well below the cells' lowest transitions. The index is at 633 nm, from ε∞ in a finite field, with that spectrum's dispersion.", "check_against_measurements": {"summary": "Against measurements on dense films and bulk glasses of oxides and oxynitrides, this method's mean error, and its root-mean-square error in a change, were: density 1% low and 5% (45 cases); Young's modulus 18% low and 21% (29 cases); index 1% high and 3% (34 cases); dielectric constant κ 3% low and 37% (76 cases); Tauc gap 13% low and 23% (31 cases, and 1 with no value). Over amorphous materials of all sorts, they were 1% high and 2% for 50 bond lengths, and 1% high and 13% for 53 coordination numbers. No formation energy or thermal conductivity was compared.", "properties": {"density": {"bar": "met", "least_change_taken_as_resolved": "12%"}, "Young's modulus": {"bar": "missed, with an error in a change of 21% (23% among films), against a bar of 11% and 64% for predicting no change", "least_change_taken_as_resolved": "26%"}, "refractive index": {"bar": "missed, with an error in a change of 4.1% among films, against a bar of 3.5% and 19% for predicting no change", "least_change_taken_as_resolved": "7%"}, "dielectric constant κ": {"bar": "missed, with an error in a change of 37% (45% among films), against a bar of 15% and 90% for predicting no change", "least_change_taken_as_resolved": "57%"}, "Tauc gap": {"bar": "missed, with an error in a change of 23%, against a bar of 9% and 39% for predicting no change", "least_change_taken_as_resolved": "26%"}, "mean bond length": {"bar": "missed, with an error in a change of 2.7% among films, against a bar of 2% and 22% for predicting no change", "least_change_taken_as_resolved": "4%"}, "mean coordination number": {"bar": "missed, with an error in a change of 13% (15% among films), against a bar of 10% and 69% for predicting no change", "least_change_taken_as_resolved": "17%"}}}, "caution": "Some of these results are doubtful; see the notes after them.", "atoms_in_the_cell": {"B": 7, "N": 5, "O": 57, "Si": 23, "Zr": 4}, "density_g_per_cm3": 2.557, "youngs_modulus_gpa": 70.491, "mean_coordination": 3.941, "mean_bond_length_angstrom": 1.658, "formation_energy_ev_per_atom": -2.766, "static_dielectric_constant": 4.844, "refractive_index": 1.582, "tauc_gap_ev": 5.832, "bulk_modulus_gpa": 46.444, "shear_modulus_gpa": 28.263, "electronic_dielectric_constant": 2.462, "hse06_gap_between_levels_at_gamma_ev": 3.891, "failures": [], "structure_from_the_learned_potential": {"cubic_cell_side_angstrom": 11.01, "positions_angstrom": {"B": [[9.782, 1.226, 7.293], [6.905, 3.92, 2.429], [10.453, 3.065, 5.44], [9.554, 9.666, 6.632], [8.7, 10.299, 1.28], [4.065, 8.405, 9.148], [10.493, 3.431, 3.022]], "N": [[0.711, 7.775, 0.433], [6.11, 0.102, 3.113], [10.131, 10.851, 7.257], [9.838, 2.484, 6.609], [2.397, 5.389, 4.6]], "O": [[1.757, 8.354, 6.949], [0.296, 6.286, 6.229], [0.254, 3.873, 8.726], [2.229, 4.908, 7.359], [10.58, 1.186, 10.901], [4.318, 6.417, 0.331], [9.305, 7.208, 1.908], [6.001, 0.816, 0.444], [6.357, 3.257, 7.737], [1.946, 2.683, 3.748], [8.5, 9.728, 5.786], [7.987, 4.775, 2.476], [4.505, 7.738, 8.026], [4.406, 4.92, 8.964], [4.031, 0.629, 4.739], [6.731, 7.888, 6.433], [5.892, 10.119, 5.621], [7.008, 8.645, 3.839], [0.33, 4.512, 3.01], [10.185, 2.846, 1.858], [4.205, 2.092, 6.986], [5.19, 8.709, 1.831], [7.582, 9.554, 1.45], [1.085, 10.132, 5.052], [0.648, 9.576, 9.248], [4.406, 6.943, 5.558], [8.756, 5.507, 0.102], [8.822, 4.257, 8.684], [2.423, 2.625, 8.727], [0.091, 8.648, 2.985], [6.697, 6.722, 1.412], [8.174, 10.212, 9.688], [2.069, 10.48, 2.845], [6.097, 5.725, 7.303], [2.251, 4.951, 10.102], [6.323, 1.623, 5.591], [8.643, 0.646, 1.441], [10.153, 8.478, 6.95], [2.951, 4.38, 2.186], [9.847, 9.66, 0.847], [6.13, 0.719, 8.178], [4.502, 2.079, 2.218], [9.577, 1.639, 8.649], [4.333, 6.608, 2.965], [0.502, 7.049, 8.811], [1.751, 1.264, 6.392], [10.007, 2.838, 4.18], [7.071, 2.563, 2.295], [2.818, 8.17, 9.649], [4.375, 3.773, 0.218], [6.688, 4.69, 9.868], [0.514, 3.849, 5.687], [4.943, 9.264, 9.753], [8.486, 2.866, 10.891], [5.624, 4.414, 2.447], [2.845, 0.041, 8.209], [2.473, 8.073, 4.061]], "Si": [[5.969, 1.365, 1.956], [3.416, 6.777, 4.287], [5.373, 7.093, 6.845], [9.925, 3.228, 8.182], [1.893, 4.258, 3.398], [5.796, 1.89, 7.122], [1.424, 9.238, 3.666], [4.325, 3.637, 1.815], [1.848, 4.141, 8.749], [0.418, 7.496, 7.267], [7.076, 9.052, 5.411], [8.198, 6.112, 1.51], [8.216, 4.313, 10.192], [2.844, 1.543, 7.609], [5.611, 0.42, 4.732], [10.569, 8.206, 1.486], [1.208, 8.074, 9.932], [9.464, 1.917, 0.796], [3.841, 5.106, 10.474], [5.119, 7.069, 1.623], [6.414, 9.494, 2.574], [1.416, 5.147, 5.982], [5.903, 4.628, 8.446]], "Zr": [[1.301, 10.238, 7.192], [10.048, 10.732, 9.695], [6.257, 10.698, 9.837], [2.2, 0.846, 4.299]]}}, "structure_relaxed_by_dft": {"cubic_cell_side_angstrom": 11.034, "positions_angstrom": {"B": [[9.807, 1.231, 7.3], [6.936, 3.927, 2.422], [10.521, 3.046, 5.447], [9.614, 9.695, 6.642], [8.722, 10.321, 1.272], [4.079, 8.45, 9.18], [10.564, 3.392, 3.016]], "N": [[0.725, 7.81, 0.444], [6.116, 0.094, 3.128], [10.151, 10.883, 7.274], [9.88, 2.489, 6.615], [2.419, 5.42, 4.624]], "O": [[1.823, 8.348, 6.976], [0.313, 6.303, 6.256], [0.228, 3.895, 8.747], [2.233, 4.903, 7.388], [10.617, 1.199, 10.91], [4.315, 6.415, 0.352], [9.32, 7.221, 1.882], [6.035, 0.834, 0.462], [6.302, 3.298, 7.699], [2.051, 2.709, 3.823], [8.573, 9.695, 5.775], [8.017, 4.788, 2.458], [4.53, 7.798, 8.054], [4.396, 4.95, 8.997], [4.003, 0.501, 4.785], [6.756, 7.909, 6.45], [5.966, 10.154, 5.659], [7.01, 8.658, 3.852], [0.378, 4.474, 3.008], [10.197, 2.86, 1.842], [4.147, 2.108, 6.978], [5.206, 8.724, 1.831], [7.607, 9.582, 1.477], [1.078, 10.118, 5.076], [0.641, 9.593, 9.27], [4.406, 7.008, 5.585], [8.741, 5.523, 0.068], [8.814, 4.253, 8.681], [2.382, 2.614, 8.753], [0.063, 8.661, 2.993], [6.708, 6.737, 1.401], [8.169, 10.288, 9.736], [2.008, 10.522, 2.857], [6.092, 5.772, 7.344], [2.238, 4.949, 10.134], [6.26, 1.65, 5.573], [8.674, 0.648, 1.415], [10.267, 8.536, 6.99], [2.984, 4.399, 2.207], [9.866, 9.673, 0.83], [6.1, 0.766, 8.179], [4.525, 2.09, 2.245], [9.591, 1.643, 8.669], [4.368, 6.628, 2.996], [0.541, 7.062, 8.842], [1.698, 1.252, 6.413], [10.127, 2.758, 4.174], [7.098, 2.563, 2.328], [2.834, 8.207, 9.681], [4.353, 3.761, 0.209], [6.676, 4.651, 9.882], [0.526, 3.874, 5.688], [4.963, 9.311, 9.791], [8.498, 2.872, 10.909], [5.654, 4.425, 2.404], [2.837, 0.03, 8.21], [2.479, 8.101, 4.043]], "Si": [[5.993, 1.371, 1.983], [3.431, 6.812, 4.305], [5.383, 7.142, 6.868], [9.934, 3.23, 8.191], [1.94, 4.271, 3.429], [5.743, 1.923, 7.106], [1.4, 9.249, 3.671], [4.343, 3.641, 1.812], [1.826, 4.143, 8.779], [0.472, 7.505, 7.298], [7.125, 9.065, 5.423], [8.21, 6.126, 1.49], [8.216, 4.311, 10.195], [2.803, 1.54, 7.622], [5.599, 0.394, 4.747], [10.588, 8.222, 1.481], [1.223, 8.105, 9.966], [9.49, 1.926, 0.777], [3.827, 5.112, 10.508], [5.13, 7.079, 1.633], [6.425, 9.51, 2.583], [1.432, 5.161, 6.004], [5.886, 4.651, 8.461]], "Zr": [[1.297, 10.222, 7.203], [10.065, 10.763, 9.72], [6.249, 10.774, 9.85], [2.186, 0.84, 4.327]]}}, "notes_on_the_results": {"known_limit": "Over the 6 cells of amorphous Si₆₇B₂₁Zr₁₂ oxynitride with 9% N, 3 of the 45 B atoms have only two neighbours. The learned potential's fast quench often leaves such atoms, so boron's coordination here, and the properties that depend on it, needn't be a real glass's."}, "run_times": ["melt and quench on the learned potential PET-MAD-S 1.6 (with VASP's single points, to correct its pressure), 6 runs (96 to 101 atoms): 3,104 to 10,580 s each on 4 vCPUs (AMD EPYC, Intel Xeon).", "r²SCAN+rVV10 relaxation in VASP, 6 runs (96 to 101 atoms): 316 to 653 s each on 16 vCPUs (AMD EPYC, Intel Xeon).", "r²SCAN response to a field in VASP, 4 runs (96 to 101 atoms): 982 to 2,664 s each on 16 vCPUs (AMD EPYC, Intel Xeon).", "r²SCAN+rVV10 force constants in VASP, 4 runs (96 to 101 atoms): 621 to 698 s each on 16 vCPUs (AMD EPYC).", "r²SCAN+rVV10 elastic constants in VASP, 6 runs (96 to 101 atoms): 832 to 1,410 s each on 16 vCPUs (AMD EPYC, Intel Xeon).", "HSE06 levels in VASP, 4 runs (96 to 101 atoms): 186 to 265 s each on 16 vCPUs (AMD EPYC, Intel Xeon).", "r²SCAN optical spectrum in VASP, 4 runs (96 to 101 atoms): 452 to 648 s each on 16 vCPUs (AMD EPYC).", "r²SCAN response to a field in VASP (again, by damped steps, as the Born charges had missed their sum rule), 3 runs (96 to 101 atoms): 2,540 to 6,896 s each on 16 vCPUs (AMD EPYC)."]}